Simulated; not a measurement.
{"formula": "Na2YPuS4", "space_group": "P2/m", "property": "band gap", "method": {"name": "HSE06, without phonons or spin–orbit coupling", "program": "dft", "known_error": "We have no test on such magnets, and in our tests on four magnetic dioxides of actinides HSE06 missed the measured gap by 0.3 eV on average."}, "notes": ["The least direct gap is taken within one spin.", "Spin–orbit coupling, which is left out, splits a partly filled f shell, and may change this gap markedly.", "Coordinates of k are in the reciprocal axes of the conventional cell.", "The remaining notes are on the crystal's structure and ground state.", "A partly filled 5f shell has several states in r²SCAN, and a calculation can end in one that is up to 0.1 eV per atom above the lowest, with another gap and another ranking of the magnetic orders.", "r²SCAN puts the filled 5f levels of plutonium too high and the empty ones too low, so the real gap may be much wider than r²SCAN's.", "r²SCAN can choose the wrong magnetic order, or give one to a crystal that really has none."], "caution": "The crystal's structure or ground state is in some doubt; see the notes after the results.", "structure": {"cell": {"a": 6.969, "b": 4.044, "c": 7.003, "beta": 109.44}, "sites": [["Na", "1a", 0, 0, 0], ["Na", "1e", 0.5, 0.5, 0], ["Y", "1f", 0, 0.5, 0.5], ["Pu", "1g", 0.5, 0, 0.5], ["S", "2m", 0.2387, 0, 0.7292], ["S", "2n", 0.2517, 0.5, 0.2693]], "relaxed_in": "r²SCAN", "starting_structure": "a calculated one from the Alexandria database"}, "values": {"band_gap_eV": 2.03, "gap_type": "indirect, but nearly direct", "valence_top_at": "Γ", "conduction_bottom_at": "zone-boundary point k = (0.5, 0.5, −0.5)", "least_direct_gap_eV": 2.05, "least_direct_gap_at": "Γ", "band_gap_with_spin_orbit_eV": null}, "ground_state": {"method": "r²SCAN", "program": "dft", "energy_above_hull_meV_per_atom": 2, "band_gap_eV": 0.68, "band_gap_with_spin_orbit_eV": 0.62, "magnetic_order": "ferromagnetic", "kind_of_order_is_decided_in_this_method": false}, "notes_on_the_results": {"notes": ["Both edges belong to the majority spin.", "HSE06 with spin–orbit coupling isn't set up here for magnets. The change that the coupling makes in r²SCAN would leave a gap of 1.97 eV, but what it does to this partly filled shell there needn't hold in HSE06.", "The remaining notes are on the crystal's structure and ground state.", "The ground state's moments on plutonium are the spins alone, without the orbital moments that spin–orbit coupling brings. The real moments on plutonium, and their order, may be quite different, or they may vanish.", "The magnetic order is undecided, since the lowest states are too close to rank with confidence.", "The gap depends on the order: in r²SCAN and on the same k-points, another state, with opposed spins and no net moment, has a gap that is 0.33 eV wider."]}, "run_times": {"this_property": ["HSE06 single point with band energies, 2 runs (8 atoms, 45 k-points, bands at 11 k-points, spin-polarised): 1.8 to 3.6 min each on 16 vCPUs.", "PBEsol+U single point, 2 runs (8 atoms, 18 k-points, spin-polarised): 7 to 13 s each on 4 vCPUs (Intel Xeon).", "PBEsol+U search for the lowest filling of the orbitals (8 atoms, 18 k-points, spin-polarised, light settings): 49 s on 4 vCPUs (Intel Xeon).", "Together these used 92 vCPU-minutes."]}}